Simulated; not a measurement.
{"material": "amorphous In₈₃Si₁₀W₇ oxide", "nominal_atomic_percent": {"In": 31.26, "O": 62.34, "Si": 3.77, "W": 2.64}, "how_its_cells_were_made": "The learned potential PET-MAD-S 1.6 cooled 6 melts of about 101 atoms (starting temperature 3200 to 3700 K) at 70 to 81 K/ps, with its pressure corrected to DFT's, to 45% of their starting temperature, and then to 300 K in a few ps. VASP, in r²SCAN+rVV10 without spin, then relaxed each glass's atoms and volume at 0 K. Springs kept the hot anions from pairing. So fast a quench leaves more disorder than a real glass has, and the composition may really crystallise or unmix.", "cell": "Number 4 of 6. One cell's values scatter about the glass's.", "atoms_in_the_cell": {"In": 32, "O": 65, "Si": 4, "W": 3}, "structure": {"method": "A learned potential's quench, last relaxed in r²SCAN+rVV10 by our DFT code.", "cubic_cell_side_angstrom": 11.052, "positions_angstrom": {"In": [[5.08, 3.49, 6.63], [4.65, 7.19, 6.27], [4.41, 9.6, 4.3], [7.42, 5.07, 5.77], [6.37, 3.34, 1.24], [9.17, 4.96, 3.1], [5.53, 1.44, 9.8], [10.32, 2.57, 9.1], [1.93, 8.5, 5.76], [10.03, 4.89, 0.3], [2.32, 4.07, 10.51], [2.75, 7.01, 9.01], [2.37, 1.42, 5.12], [7.43, 7.65, 3.66], [2.04, 4.89, 5.98], [1.44, 10.38, 2.6], [8.3, 7.58, 10.0], [5.42, 8.82, 9.51], [3.71, 1.59, 1.72], [10.66, 9.34, 8.33], [1.21, 3.55, 2.9], [4.55, 0.03, 7.11], [7.67, 1.32, 7.16], [7.53, 8.98, 6.57], [5.65, 5.28, 9.33], [10.35, 8.26, 1.88], [10.13, 2.69, 5.42], [2.27, 9.74, 10.71], [9.4, 1.96, 1.63], [6.34, 1.3, 4.28], [10.21, 6.77, 5.53], [4.59, 4.56, 3.66]], "O": [[3.84, 9.2, 6.49], [3.38, 7.62, 4.25], [5.68, 1.23, 0.8], [1.99, 1.48, 3.05], [0.03, 5.12, 2.07], [9.43, 4.68, 5.16], [3.08, 10.73, 1.25], [5.17, 5.14, 1.62], [8.62, 0.37, 0.52], [10.6, 2.84, 0.12], [9.48, 7.09, 3.42], [5.23, 2.7, 2.91], [9.2, 9.45, 9.96], [10.99, 8.83, 6.14], [6.89, 2.85, 5.55], [9.37, 6.88, 0.54], [9.33, 2.53, 7.32], [7.64, 1.14, 2.59], [8.56, 9.33, 4.73], [3.08, 6.76, 1.82], [1.59, 8.91, 8.95], [5.58, 7.77, 2.15], [5.59, 1.8, 7.76], [2.57, 5.19, 3.54], [5.99, 8.33, 5.04], [1.1, 6.6, 4.76], [3.79, 8.16, 10.75], [9.23, 10.31, 7.09], [2.35, 10.17, 4.46], [8.09, 9.23, 2.09], [0.47, 9.73, 0.81], [2.62, 6.73, 6.9], [4.8, 7.09, 8.35], [3.77, 5.57, 10.36], [5.75, 10.47, 2.88], [3.6, 3.32, 5.16], [5.22, 5.4, 5.46], [8.22, 7.01, 6.07], [6.44, 9.85, 0.08], [10.05, 7.27, 8.66], [1.23, 8.04, 2.73], [1.24, 3.03, 8.84], [3.29, 3.96, 7.75], [7.17, 5.51, 3.62], [2.73, 1.3, 7.26], [7.67, 0.7, 9.23], [6.57, 4.65, 7.64], [10.25, 2.78, 3.27], [6.55, 10.83, 6.3], [3.45, 2.25, 9.76], [10.55, 10.2, 3.46], [8.37, 3.88, 1.4], [0.17, 5.52, 7.09], [10.35, 0.5, 9.41], [0.3, 0.58, 5.64], [2.62, 3.35, 1.31], [7.15, 8.4, 8.5], [4.48, 10.63, 9.18], [8.82, 0.94, 5.05], [6.24, 6.85, 10.71], [1.05, 3.26, 5.15], [9.77, 4.74, 9.27], [1.08, 5.79, 9.66], [6.14, 3.48, 10.27], [4.44, 0.63, 4.98]], "Si": [[8.92, 11.03, 9.99], [10.82, 5.83, 8.61], [2.7, 2.52, 8.33], [2.16, 6.84, 3.37]], "W": [[9.93, 10.52, 5.18], [7.03, 10.6, 1.59], [4.66, 6.81, 0.99]]}}, "density": {"method": "The volume that VASP's r²SCAN+rVV10 gave after the learned potential's quench.", "known_error": "It was 4% from the measured density (root mean square) in 45 oxide glasses and dense films.", "g_per_cm3": 6.62}, "thermal_conductivity": {"method": "Calculated by the harmonic theory of Allen and Feldman, in r²SCAN+rVV10 without spin, by our plane-wave PAW DFT code. That relaxed the cell's atoms again at its volume, to 0.003 eV/Å, and found its force constants by perturbation theory, at 500 eV and Γ. They were interpolated to 4×4×4 wavevectors, with the long-ranged forces of the Born charges. A mode's diffusivity sums its couplings to the others by the heat flux, and we gave that sum's delta function a Gaussian's standard deviation of 1 meV, which is four spacings of the lower half of the modes. The modes have Bose–Einstein statistics, and the structure is frozen at every temperature. Anharmonicity, the long free paths of sound waves, any electrons' heat and a film's interfaces are left out.", "known_error": "It usually reads low, and it failed its check on films. For about 55 bulk oxide glasses at room temperature, it gave a median 0.8 of the measured value, and 0.65 to 1.1 for eight in ten. About a quarter of those were measured as diffusivities, which we multiplied by our own heat capacities. For 19 oxide and nitride films the median was 0.8 too, but that range was 0.5 to 1.6, and it predicted the changes between one laboratory's films no better than assuming none. In–Zn and In–Ga–Zn oxides read 0.45 to 0.75, and no oxide of Hf or Zr could be checked. Other temperatures are nearly unchecked, and the cold values can be much lower still, as Si₃N₄'s was at 100 K.", "at_300_k_w_per_m_k": 0.726, "along_x_y_and_z_at_300_k_w_per_m_k": [0.704, 0.69, 0.784], "by_temperature_w_per_m_k": {"100 K": 0.404, "150 K": 0.534, "200 K": 0.623, "250 K": 0.684, "300 K": 0.726, "400 K": 0.777, "500 K": 0.805, "600 K": 0.821}}, "dielectric_response": {"method": "Perturbation theory in r²SCAN+rVV10 by our DFT code, on a shifted 2×2×2 mesh, with the ions' part from the harmonic modes at Γ. One soft mode can dominate that part in a cell.", "known_error": "These weren't themselves checked against measurements. In 356 oxide cells both constants were a median 2% above those of a method in VASP, whose static constant erred by about 25% against measured oxides. That one was 1.6 to 1.8 times too high for five of nine films with much La or Zr, and only 0.4 to 0.6 of the four highest measured constants, those of Nb₂O₅, SrTa₂O₆, LaLuO₃ and a bismuth borate.", "electronic_dielectric_constant": 4.27, "static_dielectric_constant": 16.2, "mean_born_charges_e": {"In": 3.33, "O": -2.14, "Si": 3.45, "W": 6.19}}, "run_times": ["r²SCAN+rVV10 relaxation, perturbation theory with a field and Allen–Feldman sums in our DFT code (104 atoms): 629 s on 16 vCPUs (AMD EPYC)."]}